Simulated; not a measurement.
{"formula": "CuN4H12I4", "space_group": "C2/m", "property": "electronic permittivity and Born charges", "method": {"name": "HSE06 perturbation theory, with the ions held, on the structure from r²SCAN+rVV10, in its magnetic order", "program": "dft", "known_error": "In our tests of HSE06 on 15 magnetic insulators, beside four in which it gave no value or didn't finish, the electronic permittivity was typically 6% from the measured one, and no crystal's mean error was much over 10%, except in two compounds of Eu, whose values were 20 and 51% too high, but no tested crystal was molecular or hydrogen-bonded."}, "notes": ["The indices and the reflectance, at normal incidence, hold well below the gap and above the vibrations, and the polarisability is by Clausius and Mossotti's relation. A single permittivity is a mean over directions, and the single index and the reflectance follow from the mean electronic permittivity. The principal indices are listed lowest first, and the birefringence is their spread.", "Tensors have x along a and y in the plane of a and b, and a Born tensor is that of the atom at its site's listed position, with a row for each direction of the field. An element's sites are numbered in the structure's order.", "The structure's stability wasn't tested in HSE06.", "The values leave out spin–orbit coupling.", "The remaining notes are on the crystal's structure and ground state.", "r²SCAN binds monovalent Cu in halides too weakly against divalent Cu and the metal, by 0.3 to 0.5 eV for each Cu atom in our tests against measurement. So it makes the real CuCl, CuBr and CuI unstable, and halides with less Cu too stable.", "Without a U, the gap in r²SCAN+rVV10 of a compound with moments on an open d shell can be several times too narrow.", "With spin–orbit coupling a gap in r²SCAN+rVV10 is usually too narrow, so it needn't be nearer the real one than the gap without.", "r²SCAN+rVV10 can choose the wrong magnetic order, or give one to a crystal that really has none."], "caution": "The crystal's structure or ground state is in some doubt; see the notes after the results.", "values": {"electronic_permittivity": 4.43, "refractive_index": 2.1, "principal_refractive_indices": [1.719, 1.736, 2.703], "birefringence": 0.985, "reflectance_below_the_gap": 0.126, "electronic_polarisability_Å3_per_formula_unit": 39.9, "electronic_permittivity_tensor": [[3.59, 0, 1.54], [0, 3.01, 0], [1.54, 0, 6.67]], "born_charges_e": [{"site": "Cu", "mean": 1.81, "tensor": [[2.23, 0, -0.17], [0, 1.64, 0], [0.73, 0, 1.56]]}, {"site": "N", "mean": -0.89, "tensor": [[-0.81, 0.01, 0.01], [-0.07, -0.92, -0.13], [-0.03, 0.03, -0.94]]}, {"site": "H1", "mean": 0.34, "tensor": [[0.37, -0.06, 0.03], [-0.17, 0.47, 0.02], [-0.1, 0.17, 0.19]]}, {"site": "H2", "mean": 0.45, "tensor": [[0.2, -0.07, 0.08], [0.01, 0.27, -0.15], [-0.08, -0.46, 0.88]]}, {"site": "H3", "mean": 0.3, "tensor": [[0.3, -0.09, -0.13], [0.1, 0.46, 0.02], [-0.07, -0.2, 0.13]]}, {"site": "I1", "mean": -1.88, "tensor": [[-1.29, 0, -0.94], [0, -0.89, 0], [-0.84, 0, -3.46]]}, {"site": "I2", "mean": 0.59, "tensor": [[0.06, 0, 1.04], [0, -0.47, 0], [1.02, 0, 2.17]]}]}, "structure": {"cell": {"a": 11.81, "b": 8.773, "c": 6.522, "beta": 111.86}, "sites": [["Cu", "2a", 0, 0, 0], ["N", "8j", 0.093, 0.1657, 0.2115], ["H", "8j", 0.036, 0.2513, 0.2187], ["H", "8j", 0.1358, 0.1285, 0.3701], ["H", "8j", 0.1584, 0.2149, 0.166], ["I", "4i", 0.1992, 0, 0.7814], ["I", "4i", 0.4077, 0, 0.2825]], "relaxed_in": "r²SCAN+rVV10", "starting_structure": "a calculated one from the Materials Project"}, "ground_state": {"method": "r²SCAN+rVV10", "program": "dft", "energy_above_hull_meV_per_atom": 53, "magnetic_order": "ferromagnetic", "kind_of_order_is_decided_in_this_method": false}, "notes_on_the_results": {"notes": ["The remaining notes are on the crystal's structure and ground state.", "The magnetic order is undecided, since the lowest states are too close to rank with confidence.", "The gap depends on the order: in r²SCAN+rVV10 and on the same k-points, another state, with opposed spins and no net moment, has a gap that is 0.06 eV wider."]}, "run_times": {"this_property": ["HSE06 single point (21 atoms, 18 k-points, spin-polarised): 60 s on 16 vCPUs (Intel Xeon).", "HSE06 DFPT permittivity and Born charges with their ground state (21 atoms, 18 k-points, further k-points of its own for the field's response, spin-polarised): 57 min on 32 vCPUs (Intel Xeon).", "Together these used 30 vCPU-hours."]}}